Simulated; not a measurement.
{"material": "amorphous Si₀.₉Ge₀.₁O₂ on 4H-SiC", "family": "amorphous insulators on GaN and silicon carbide", "design": {"channel": "4H-SiC", "host": "Si", "guest": "Ge", "share": 0.1, "nitrogen": 0}, "what": "one periodic stack of amorphous Si₀.₉Ge₀.₁O₂ and 4H-SiC(0001), with two interfaces", "formula": "C120Ge4H24O84Si152", "method": "Quenched from the melt with the learned potential PET-MAD, and partly relaxed in r²SCAN with the channel's inner planes held. The barriers use this stack's line-up, HSE06 edges for the channel, and dielectric-dependent PBE0 edges for the vibrating glass. The channel is two mirrored halves, whose backs are capped with hydrogen and face each other across a gap.", "check_against_measurements": {"summary": "Barriers for holes were compared with 18 photoemission values from three groups, mostly of simple oxides on GaN. A change of insulator within one group's values was 0.63 eV off, against 1.03 eV for predicting no change, but among the metal oxides alone it was hardly better than predicting no change. Barriers for electrons failed the same check (1.6 eV off, no better than no change), and oxynitrides, the interface's own dipole and the other properties are unchecked.", "properties": {"barrier for holes": {"bar": "missed, with an error in a change of 0.63 eV, where 0.5 was allowed and predicting no change gives 1.03", "least_change_taken_as_resolved": "0.65 eV"}}, "failed": {"barrier for electrons": "an error in a change of 1.63 eV, against a bar of 0.50 and 1.60 for predicting no change"}}, "known_limit": "Against 12 measured cases on GaN and SiC, ten of this method's conduction edges were within about 0.8 eV, as often high as low. MgO's was about 3 eV too low, and that of an oxide of Al and Ti 1.5 eV too high. So a change in the barrier for electrons between insulators was no better than predicting none.", "caveats": ["By our own rule, a cell is partly crystallised if its cations' strongest Bragg peak is over half a perfect crystal's. Glassy ones have 0.15 to 0.4 of it, and some lie between.", "The hybrid's gaps of these glasses can miss those of real films by about 2 eV either way. Silica's is 9.9 eV against a measured 8.9 (Afanas'ev and Stesmans, 2000), and MgO's barriers on GaN are 2.3 eV for holes and 0.1 for electrons, against a measured 1.2 and 2.8 (Supardan and colleagues, 2019)."], "against_photoemission": "This very pair wasn't compared. In the check's SiO₂ on 4H-SiC, the insulator's conduction edge over the channel's valence edge is 0.13 eV above one group's measured value, and the barrier for holes is 0.88 eV above one group's measured value. This design may miss by another amount.", "quench_ps": 13.8, "partly_crystallised": false, "strongest_bragg_peak_of_the_cations": 0.226, "barriers_ev": {"electrons": 3.005, "holes": 3.104}, "r2scan_gap_at_one_k_point_ev": 0.685, "largest_force_left_ev_angstrom": 0.12, "structure_from_learned_potential": {"lattice_angstrom": [[9.228, 5.328, 0.0], [-9.228, 5.328, 0.0], [0.0, 0.0, 45.865]], "sites_fractional": [["Si", 0.9985, 0.4942, 0.6001], ["Si", 0.164, 0.8398, 0.5994], ["Si", 0.0005, 0.0075, 0.5967], ["Si", 0.1781, 0.3375, 0.5982], ["Si", 0.339, 0.6749, 0.5981], ["Si", 0.3423, 0.1697, 0.5976], ["Si", 0.5076, 0.5071, 0.5967], ["Si", 0.6718, 0.8337, 0.5936], ["Si", 0.501, 0.9999, 0.5949], ["Si", 0.668, 0.3333, 0.5965], ["Si", 0.8351, 0.6694, 0.5961], ["Si", 0.8278, 0.1603, 0.5945], ["C", 0.1656, 0.6685, 0.5869], ["C", 0.3336, 0.9995, 0.5839], ["C", 0.174, 0.1692, 0.5845], ["C", 0.3387, 0.5076, 0.5844], ["C", 0.5035, 0.8365, 0.583], ["C", 0.5032, 0.3374, 0.5838], ["C", 0.6703, 0.6673, 0.5811], ["C", 0.8354, 0.0005, 0.5811], ["C", 0.665, 0.1672, 0.5823], ["C", 0.8362, 0.5002, 0.5849], ["C", 0.001, 0.8382, 0.5842], ["C", 0.003, 0.3309, 0.5854], ["Si", 0.1659, 0.6668, 0.5437], ["Si", 0.3327, 0.9996, 0.5424], ["Si", 0.1682, 0.1672, 0.5428], ["Si", 0.3343, 0.5016, 0.5428], ["Si", 0.5002, 0.8337, 0.5418], ["Si", 0.5004, 0.3342, 0.5424], ["Si", 0.6672, 0.6664, 0.5412], ["Si", 0.834, 0.9999, 0.5411], ["Si", 0.666, 0.1666, 0.5416], ["Si", 0.8339, 0.4999, 0.5429], ["Si", 0.0003, 0.8344, 0.5427], ["Si", 0.0011, 0.3334, 0.5431], ["C", 0.1667, 0.5, 0.529], ["C", 0.3333, 0.8333, 0.529], ["C", 0.1667, 1.0, 0.529], ["C", 0.3333, 0.3333, 0.529], ["C", 0.5, 0.6667, 0.529], ["C", 0.5, 0.1667, 0.529], ["C", 0.6667, 0.5, 0.529], ["C", 0.8333, 0.8333, 0.529], ["C", 0.6667, 1.0, 0.529], ["C", 0.8333, 0.3333, 0.529], ["C", 0.0, 0.6667, 0.529], ["C", 0.0, 0.1667, 0.529], ["Si", 0.1667, 0.5, 0.4877], ["Si", 0.3333, 0.8333, 0.4877], ["Si", 0.1667, 1.0, 0.4877], ["Si", 0.3333, 0.3333, 0.4877], ["Si", 0.5, 0.6667, 0.4877], ["Si", 0.5, 0.1667, 0.4877], ["Si", 0.6667, 0.5, 0.4877], ["Si", 0.8333, 0.8333, 0.4877], ["Si", 0.6667, 1.0, 0.4877], ["Si", 0.8333, 0.3333, 0.4877], ["Si", 0.0, 0.6667, 0.4877], ["Si", 0.0, 0.1667, 0.4877], ["C", 0.1667, 0.6667, 0.474], ["C", 0.3333, 0.0, 0.474], ["C", 0.1667, 0.1667, 0.474], ["C", 0.3333, 0.5, 0.474], ["C", 0.5, 0.8333, 0.474], ["C", 0.5, 0.3333, 0.474], ["C", 0.6667, 0.6667, 0.474], ["C", 0.8333, 0.0, 0.474], ["C", 0.6667, 0.1667, 0.474], ["C", 0.8333, 0.5, 0.474], ["C", 0.0, 0.8333, 0.474], ["C", 0.0, 0.3333, 0.474], ["Si", 0.1667, 0.6667, 0.4328], ["Si", 0.3333, 0.0, 0.4328], ["Si", 0.1667, 0.1667, 0.4328], ["Si", 0.3333, 0.5, 0.4328], ["Si", 0.5, 0.8333, 0.4328], ["Si", 0.5, 0.3333, 0.4328], ["Si", 0.6667, 0.6667, 0.4328], ["Si", 0.8333, 0.0, 0.4328], ["Si", 0.6667, 0.1667, 0.4328], ["Si", 0.8333, 0.5, 0.4328], ["Si", 0.0, 0.8333, 0.4328], ["Si", 0.0, 0.3333, 0.4328], ["C", 1.0, 0.5, 0.4192], ["C", 0.1667, 0.8333, 0.4192], ["C", 0.0, 0.0, 0.4192], ["C", 0.1667, 0.3333, 0.4192], ["C", 0.3333, 0.6667, 0.4192], ["C", 0.3333, 0.1667, 0.4192], ["C", 0.5, 0.5, 0.4192], ["C", 0.6667, 0.8333, 0.4192], ["C", 0.5, 1.0, 0.4192], ["C", 0.6667, 0.3333, 0.4192], ["C", 0.8333, 0.6667, 0.4192], ["C", 0.8333, 0.1667, 0.4192], ["Si", 1.0, 0.5, 0.3779], ["Si", 0.1667, 0.8333, 0.3779], ["Si", 0.0, 0.0, 0.3779], ["Si", 0.1667, 0.3333, 0.3779], ["Si", 0.3333, 0.6667, 0.3779], ["Si", 0.3333, 0.1667, 0.3779], ["Si", 0.5, 0.5, 0.3779], ["Si", 0.6667, 0.8333, 0.3779], ["Si", 0.5, 1.0, 0.3779], ["Si", 0.6667, 0.3333, 0.3779], ["Si", 0.8333, 0.6667, 0.3779], ["Si", 0.8333, 0.1667, 0.3779], ["C", 0.1667, 0.6667, 0.3642], ["C", 0.3333, 0.0, 0.3642], ["C", 0.1667, 0.1667, 0.3642], ["C", 0.3333, 0.5, 0.3642], ["C", 0.5, 0.8333, 0.3642], ["C", 0.5, 0.3333, 0.3642], ["C", 0.6667, 0.6667, 0.3642], ["C", 0.8333, 0.0, 0.3642], ["C", 0.6667, 0.1667, 0.3642], ["C", 0.8333, 0.5, 0.3642], ["C", 0.0, 0.8333, 0.3642], ["C", 0.0, 0.3333, 0.3642], ["H", 0.1667, 0.6667, 0.3408], ["H", 0.3333, 0.0, 0.3408], ["H", 0.1667, 0.1667, 0.3408], ["H", 0.3333, 0.5, 0.3408], ["H", 0.5, 0.8333, 0.3408], ["H", 0.5, 0.3333, 0.3408], ["H", 0.6667, 0.6667, 0.3408], ["H", 0.8333, 0.0, 0.3408], ["H", 0.6667, 0.1667, 0.3408], ["H", 0.8333, 0.5, 0.3408], ["H", 0.0, 0.8333, 0.3408], ["H", 0.0, 0.3333, 0.3408], ["Si", 0.9994, 0.503, 0.0013], ["Si", 0.1589, 0.8314, 0.9973], ["Si", 0.0041, 0.0056, 0.9991], ["Si", 0.165, 0.3369, 0.0011], ["Si", 0.3327, 0.6702, 0.9979], ["Si", 0.3333, 0.1766, 0.9993], ["Si", 0.5023, 0.5051, 0.9996], ["Si", 0.6688, 0.8406, 0.9992], ["Si", 0.5028, 0.0054, 0.9986], ["Si", 0.6669, 0.34, 0.9992], ["Si", 0.8305, 0.6685, 0.9992], ["Si", 0.8376, 0.1747, 0.0011], ["C", 0.1677, 0.6711, 0.0128], ["C", 0.3312, 0.0027, 0.0106], ["C", 0.1666, 0.1708, 0.0142], ["C", 0.3345, 0.5045, 0.0124], ["C", 0.4995, 0.8368, 0.0126], ["C", 0.5006, 0.3376, 0.0139], ["C", 0.6669, 0.6729, 0.0135], ["C", 0.8363, 0.0053, 0.013], ["C", 0.6674, 0.172, 0.0129], ["C", 0.8333, 0.504, 0.0139], ["C", 0.9977, 0.8354, 0.0128], ["C", 0.0012, 0.3383, 0.0158], ["Si", 0.1673, 0.668, 0.0544], ["Si", 0.3326, 0.0001, 0.0537], ["Si", 0.1665, 0.1672, 0.055], ["Si", 0.3339, 0.5011, 0.0544], ["Si", 0.4996, 0.8336, 0.0543], ["Si", 0.5001, 0.3339, 0.0548], ["Si", 0.6669, 0.668, 0.0546], ["Si", 0.8341, 0.0007, 0.0546], ["Si", 0.6666, 0.1678, 0.0546], ["Si", 0.8331, 0.5006, 0.0549], ["Si", 0.9995, 0.8334, 0.0543], ["Si", 0.0001, 0.334, 0.0558], ["C", 0.1667, 0.5, 0.0685], ["C", 0.3333, 0.8333, 0.0685], ["C", 0.1667, 1.0, 0.0685], ["C", 0.3333, 0.3333, 0.0685], ["C", 0.5, 0.6667, 0.0685], ["C", 0.5, 0.1667, 0.0685], ["C", 0.6667, 0.5, 0.0685], ["C", 0.8333, 0.8333, 0.0685], ["C", 0.6667, 1.0, 0.0685], ["C", 0.8333, 0.3333, 0.0685], ["C", 0.0, 0.6667, 0.0685], ["C", 0.0, 0.1667, 0.0685], ["Si", 0.1667, 0.5, 0.1098], ["Si", 0.3333, 0.8333, 0.1098], ["Si", 0.1667, 1.0, 0.1098], ["Si", 0.3333, 0.3333, 0.1098], ["Si", 0.5, 0.6667, 0.1098], ["Si", 0.5, 0.1667, 0.1098], ["Si", 0.6667, 0.5, 0.1098], ["Si", 0.8333, 0.8333, 0.1098], ["Si", 0.6667, 1.0, 0.1098], ["Si", 0.8333, 0.3333, 0.1098], ["Si", 0.0, 0.6667, 0.1098], ["Si", 0.0, 0.1667, 0.1098], ["C", 0.1667, 0.6667, 0.1235], ["C", 0.3333, 0.0, 0.1235], ["C", 0.1667, 0.1667, 0.1235], ["C", 0.3333, 0.5, 0.1235], ["C", 0.5, 0.8333, 0.1235], ["C", 0.5, 0.3333, 0.1235], ["C", 0.6667, 0.6667, 0.1235], ["C", 0.8333, 0.0, 0.1235], ["C", 0.6667, 0.1667, 0.1235], ["C", 0.8333, 0.5, 0.1235], ["C", 0.0, 0.8333, 0.1235], ["C", 0.0, 0.3333, 0.1235], ["Si", 0.1667, 0.6667, 0.1647], ["Si", 0.3333, 0.0, 0.1647], ["Si", 0.1667, 0.1667, 0.1647], ["Si", 0.3333, 0.5, 0.1647], ["Si", 0.5, 0.8333, 0.1647], ["Si", 0.5, 0.3333, 0.1647], ["Si", 0.6667, 0.6667, 0.1647], ["Si", 0.8333, 0.0, 0.1647], ["Si", 0.6667, 0.1667, 0.1647], ["Si", 0.8333, 0.5, 0.1647], ["Si", 0.0, 0.8333, 0.1647], ["Si", 0.0, 0.3333, 0.1647], ["C", 1.0, 0.5, 0.1783], ["C", 0.1667, 0.8333, 0.1783], ["C", 0.0, 0.0, 0.1783], ["C", 0.1667, 0.3333, 0.1783], ["C", 0.3333, 0.6667, 0.1783], ["C", 0.3333, 0.1667, 0.1783], ["C", 0.5, 0.5, 0.1783], ["C", 0.6667, 0.8333, 0.1783], ["C", 0.5, 1.0, 0.1783], ["C", 0.6667, 0.3333, 0.1783], ["C", 0.8333, 0.6667, 0.1783], ["C", 0.8333, 0.1667, 0.1783], ["Si", 1.0, 0.5, 0.2196], ["Si", 0.1667, 0.8333, 0.2196], ["Si", 0.0, 0.0, 0.2196], ["Si", 0.1667, 0.3333, 0.2196], ["Si", 0.3333, 0.6667, 0.2196], ["Si", 0.3333, 0.1667, 0.2196], ["Si", 0.5, 0.5, 0.2196], ["Si", 0.6667, 0.8333, 0.2196], ["Si", 0.5, 1.0, 0.2196], ["Si", 0.6667, 0.3333, 0.2196], ["Si", 0.8333, 0.6667, 0.2196], ["Si", 0.8333, 0.1667, 0.2196], ["C", 0.1667, 0.6667, 0.2333], ["C", 0.3333, 0.0, 0.2333], ["C", 0.1667, 0.1667, 0.2333], ["C", 0.3333, 0.5, 0.2333], ["C", 0.5, 0.8333, 0.2333], ["C", 0.5, 0.3333, 0.2333], ["C", 0.6667, 0.6667, 0.2333], ["C", 0.8333, 0.0, 0.2333], ["C", 0.6667, 0.1667, 0.2333], ["C", 0.8333, 0.5, 0.2333], ["C", 0.0, 0.8333, 0.2333], ["C", 0.0, 0.3333, 0.2333], ["H", 0.1667, 0.6667, 0.2567], ["H", 0.3333, 0.0, 0.2567], ["H", 0.1667, 0.1667, 0.2567], ["H", 0.3333, 0.5, 0.2567], ["H", 0.5, 0.8333, 0.2567], ["H", 0.5, 0.3333, 0.2567], ["H", 0.6667, 0.6667, 0.2567], ["H", 0.8333, 0.0, 0.2567], ["H", 0.6667, 0.1667, 0.2567], ["H", 0.8333, 0.5, 0.2567], ["H", 0.0, 0.8333, 0.2567], ["H", 0.0, 0.3333, 0.2567], ["O", 0.2098, 0.7328, 0.9161], ["O", 0.0037, 0.273, 0.6564], ["O", 0.1178, 0.4466, 0.7464], ["Si", 0.7178, 0.0031, 0.7487], ["Ge", 0.6228, 0.5096, 0.8775], ["Si", 0.1388, 0.8278, 0.9265], ["O", 0.6044, 0.453, 0.7671], ["O", 0.5403, 0.1542, 0.6817], ["Si", 0.6789, 0.4892, 0.7355], ["O", 0.9836, 0.4745, 0.6353], ["O", 0.4249, 0.3511, 0.8127], ["O", 0.5524, 0.6342, 0.7923], ["Si", 0.6952, 0.8645, 0.6914], ["Si", 0.5963, 0.2751, 0.8589], ["O", 0.9449, 0.9583, 0.865], ["O", 0.3295, 0.6697, 0.9621], ["O", 0.4932, 0.0012, 0.6339], ["Si", 0.3176, 0.7137, 0.8236], ["O", 0.2591, 0.6145, 0.7937], ["O", 0.3278, 0.2038, 0.9642], ["O", 0.4828, 0.3078, 0.8759], ["O", 0.744, 0.0698, 0.9172], ["O", 0.5418, 0.5336, 0.6319], ["O", 0.6763, 0.8579, 0.9635], ["Si", 0.5168, 0.1685, 0.648], ["O", 0.3315, 0.4312, 0.7689], ["O", 0.9147, 0.2047, 0.8733], ["Ge", 0.1789, 0.1066, 0.941], ["Si", 0.1504, 0.8879, 0.8235], ["Si", 0.1846, 0.3424, 0.6679], ["O", 0.6561, 0.3015, 0.6321], ["O", 0.9887, 0.0355, 0.6317], ["O", 0.1258, 0.4619, 0.6859], ["O", 0.8707, 0.1247, 0.7622], ["O", 0.1428, 0.3362, 0.9655], ["O", 0.858, 0.1987, 0.9655], ["Si", 0.6622, 0.5055, 0.9497], ["Si", 0.4274, 0.8442, 0.6567], ["Si", 0.4088, 0.4632, 0.7107], ["O", 0.5294, 0.1868, 0.8277], ["O", 0.6646, 0.3627, 0.9637], ["O", 0.0227, 0.0133, 0.9635], ["Si", 0.1997, 0.4613, 0.7778], ["O", 0.2987, 0.8394, 0.6751], ["Ge", 0.6153, 0.9509, 0.9412], ["O", 0.4927, 0.5618, 0.8658], ["O", 0.3475, 0.127, 0.7797], ["O", 0.7196, 0.4444, 0.8538], ["O", 0.0019, 0.7887, 0.9049], ["O", 0.2823, 0.6206, 0.8529], ["O", 0.9041, 0.1033, 0.8209], ["O", 0.8317, 0.0061, 0.6781], ["O", 0.3563, 0.4398, 0.6768], ["Si", 0.1788, 0.8904, 0.6703], ["O", 0.2516, 0.0539, 0.6823], ["O", 0.8496, 0.6165, 0.7305], ["O", 0.6222, 0.8995, 0.7745], ["Si", 0.8291, 0.9685, 0.8438], ["O", 0.2574, 0.8233, 0.8222], ["O", 0.814, 0.2652, 0.6849], ["O", 0.2066, 0.3638, 0.8686], ["O", 0.822, 0.6772, 0.6317], ["O", 0.1568, 0.0276, 0.7352], ["Si", 0.7459, 0.1067, 0.883], ["O", 0.6958, 0.7233, 0.678], ["Si", 0.4807, 0.4656, 0.7864], ["Si", 0.6074, 0.7971, 0.8025], ["Si", 0.3323, 0.6958, 0.9269], ["Si", 0.9013, 0.0993, 0.6502], ["O", 0.2221, 0.3496, 0.6323], ["O", 0.126, 0.8072, 0.9623], ["O", 0.3787, 0.1694, 0.633], ["O", 0.0265, 0.7901, 0.8463], ["O", 0.6984, 0.9693, 0.8615], ["Si", 0.2193, 0.1408, 0.7083], ["Si", 0.0021, 0.3446, 0.953], ["O", 0.9201, 0.5259, 0.6834], ["O", 0.6743, 0.8179, 0.6289], ["O", 0.7546, 0.8398, 0.8194], ["O", 0.1194, 0.1664, 0.9124], ["O", 0.1269, 0.1968, 0.6888], ["Si", 0.954, 0.4051, 0.6693], ["O", 0.671, 0.3441, 0.7226], ["O", 0.6558, 0.5067, 0.9157], ["O", 0.4876, 0.8296, 0.9172], ["O", 0.4897, 0.8104, 0.8213], ["O", 0.52, 0.0121, 0.963], ["O", 0.348, 0.2939, 0.7209], ["O", 0.7173, 0.8839, 0.7256], ["O", 0.0317, 0.7981, 0.6886], ["Si", 0.1883, 0.5488, 0.7189], ["O", 0.522, 0.5091, 0.9642], ["O", 0.3643, 0.7114, 0.6335], ["O", 0.1563, 0.8683, 0.6346], ["O", 0.3555, 0.5836, 0.7187], ["O", 0.8078, 0.6464, 0.9638], ["Si", 0.334, 0.5303, 0.8739], ["O", 0.9989, 0.4854, 0.9658], ["Si", 0.9794, 0.1682, 0.7908], ["Si", 0.6749, 0.2147, 0.7061], ["Si", 0.6812, 0.6815, 0.6443], ["O", 0.788, 0.1151, 0.6287], ["O", 0.1307, 0.6634, 0.7198], ["Si", 0.1754, 0.0383, 0.7712], ["O", 0.7654, 0.6933, 0.8725], ["O", 0.652, 0.1812, 0.8764], ["O", 0.5794, 0.5359, 0.7164], ["O", 0.0985, 0.8856, 0.7889], ["O", 0.5504, 0.8606, 0.6782], ["O", 0.2421, 0.0618, 0.8312], ["O", 0.3158, 0.5611, 0.908], ["Ge", 0.0708, 0.2766, 0.894], ["Si", 0.9791, 0.6506, 0.7076], ["O", 0.6561, 0.0883, 0.7281], ["Si", 0.3879, 0.1823, 0.8143], ["Si", 0.9341, 0.8021, 0.8739], ["O", 0.0678, 0.3403, 0.7962], ["O", 0.0986, 0.1282, 0.7804], ["O", 0.2385, 0.0017, 0.9229], ["O", 0.0191, 0.3683, 0.9187]]}, "structure_after_r2scan": {"lattice_angstrom": [[9.228, 5.328, 0.0], [-9.228, 5.328, 0.0], [0.0, 0.0, 45.865]], "sites_fractional": [["Si", 0.9961, 0.4895, 0.6013], ["Si", 0.1618, 0.8349, 0.6], ["Si", 0.9986, 0.0037, 0.5971], ["Si", 0.1751, 0.3335, 0.5991], ["Si", 0.3367, 0.6706, 0.5985], ["Si", 0.3394, 0.1658, 0.5983], ["Si", 0.5044, 0.5026, 0.5971], ["Si", 0.6698, 0.8303, 0.5943], ["Si", 0.4987, 0.996, 0.5955], ["Si", 0.6655, 0.3292, 0.5974], ["Si", 0.833, 0.6656, 0.5969], ["Si", 0.8257, 0.1566, 0.5953], ["C", 0.1634, 0.6644, 0.5874], ["C", 0.3315, 0.9959, 0.5843], ["C", 0.1718, 0.166, 0.5849], ["C", 0.336, 0.5035, 0.5848], ["C", 0.5017, 0.8331, 0.5833], ["C", 0.5011, 0.3336, 0.5841], ["C", 0.6683, 0.6641, 0.5815], ["C", 0.8335, 0.9973, 0.5814], ["C", 0.6634, 0.164, 0.5828], ["C", 0.8344, 0.4968, 0.5856], ["C", 0.9992, 0.8346, 0.5847], ["C", 0.0007, 0.3276, 0.5858], ["Si", 0.1653, 0.6658, 0.544], ["Si", 0.3323, 0.9989, 0.5427], ["Si", 0.168, 0.1666, 0.5431], ["Si", 0.3337, 0.5009, 0.543], ["Si", 0.5, 0.8333, 0.542], ["Si", 0.5001, 0.3336, 0.5427], ["Si", 0.667, 0.666, 0.5415], ["Si", 0.8337, 0.9993, 0.5414], ["Si", 0.6657, 0.1661, 0.5419], ["Si", 0.8335, 0.4992, 0.5433], ["Si", 0.9998, 0.8337, 0.5429], ["Si", 0.0007, 0.3326, 0.5435], ["C", 0.1667, 0.5, 0.529], ["C", 0.3333, 0.8333, 0.529], ["C", 0.1667, 1.0, 0.529], ["C", 0.3333, 0.3333, 0.529], ["C", 0.5, 0.6667, 0.529], ["C", 0.5, 0.1667, 0.529], ["C", 0.6667, 0.5, 0.529], ["C", 0.8333, 0.8333, 0.529], ["C", 0.6667, 1.0, 0.529], ["C", 0.8333, 0.3333, 0.529], ["C", 0.0, 0.6667, 0.529], ["C", 0.0, 0.1667, 0.529], ["Si", 0.1667, 0.5, 0.4877], ["Si", 0.3333, 0.8333, 0.4877], ["Si", 0.1667, 1.0, 0.4877], ["Si", 0.3333, 0.3333, 0.4877], ["Si", 0.5, 0.6667, 0.4877], ["Si", 0.5, 0.1667, 0.4877], ["Si", 0.6667, 0.5, 0.4877], ["Si", 0.8333, 0.8333, 0.4877], ["Si", 0.6667, 1.0, 0.4877], ["Si", 0.8333, 0.3333, 0.4877], ["Si", 0.0, 0.6667, 0.4877], ["Si", 0.0, 0.1667, 0.4877], ["C", 0.1667, 0.6667, 0.474], ["C", 0.3333, 0.0, 0.474], ["C", 0.1667, 0.1667, 0.474], ["C", 0.3333, 0.5, 0.474], ["C", 0.5, 0.8333, 0.474], ["C", 0.5, 0.3333, 0.474], ["C", 0.6667, 0.6667, 0.474], ["C", 0.8333, 0.0, 0.474], ["C", 0.6667, 0.1667, 0.474], ["C", 0.8333, 0.5, 0.474], ["C", 0.0, 0.8333, 0.474], ["C", 0.0, 0.3333, 0.474], ["Si", 0.1667, 0.6667, 0.4328], ["Si", 0.3333, 0.0, 0.4328], ["Si", 0.1667, 0.1667, 0.4328], ["Si", 0.3333, 0.5, 0.4328], ["Si", 0.5, 0.8333, 0.4328], ["Si", 0.5, 0.3333, 0.4328], ["Si", 0.6667, 0.6667, 0.4328], ["Si", 0.8333, 0.0, 0.4328], ["Si", 0.6667, 0.1667, 0.4328], ["Si", 0.8333, 0.5, 0.4328], ["Si", 0.0, 0.8333, 0.4328], ["Si", 0.0, 0.3333, 0.4328], ["C", 1.0, 0.5, 0.4192], ["C", 0.1667, 0.8333, 0.4192], ["C", 0.0, 0.0, 0.4192], ["C", 0.1667, 0.3333, 0.4192], ["C", 0.3333, 0.6667, 0.4192], ["C", 0.3333, 0.1667, 0.4192], ["C", 0.5, 0.5, 0.4192], ["C", 0.6667, 0.8333, 0.4192], ["C", 0.5, 1.0, 0.4192], ["C", 0.6667, 0.3333, 0.4192], ["C", 0.8333, 0.6667, 0.4192], ["C", 0.8333, 0.1667, 0.4192], ["Si", 1.0, 0.5, 0.3779], ["Si", 0.1667, 0.8333, 0.3779], ["Si", 0.0, 0.0, 0.3779], ["Si", 0.1667, 0.3333, 0.3779], ["Si", 0.3333, 0.6667, 0.3779], ["Si", 0.3333, 0.1667, 0.3779], ["Si", 0.5, 0.5, 0.3779], ["Si", 0.6667, 0.8333, 0.3779], ["Si", 0.5, 1.0, 0.3779], ["Si", 0.6667, 0.3333, 0.3779], ["Si", 0.8333, 0.6667, 0.3779], ["Si", 0.8333, 0.1667, 0.3779], ["C", 0.1667, 0.6667, 0.3642], ["C", 0.3333, 0.0, 0.3642], ["C", 0.1667, 0.1667, 0.3642], ["C", 0.3333, 0.5, 0.3642], ["C", 0.5, 0.8333, 0.3642], ["C", 0.5, 0.3333, 0.3642], ["C", 0.6667, 0.6667, 0.3642], ["C", 0.8333, 0.0, 0.3642], ["C", 0.6667, 0.1667, 0.3642], ["C", 0.8333, 0.5, 0.3642], ["C", 0.0, 0.8333, 0.3642], ["C", 0.0, 0.3333, 0.3642], ["H", 0.1667, 0.6667, 0.3408], ["H", 0.3333, 0.0, 0.3408], ["H", 0.1667, 0.1667, 0.3408], ["H", 0.3333, 0.5, 0.3408], ["H", 0.5, 0.8333, 0.3408], ["H", 0.5, 0.3333, 0.3408], ["H", 0.6667, 0.6667, 0.3408], ["H", 0.8333, 0.0, 0.3408], ["H", 0.6667, 0.1667, 0.3408], ["H", 0.8333, 0.5, 0.3408], ["H", 0.0, 0.8333, 0.3408], ["H", 0.0, 0.3333, 0.3408], ["Si", 0.9982, 0.4995, 0.0015], ["Si", 0.1572, 0.8275, 0.9979], ["Si", 0.0024, 0.0016, 0.9998], ["Si", 0.1635, 0.3334, 0.0014], ["Si", 0.3313, 0.6669, 0.9987], ["Si", 0.3313, 0.1725, 0.9995], ["Si", 0.5006, 0.5014, 0.0001], ["Si", 0.6668, 0.8362, 1.0], ["Si", 0.5016, 0.0017, 0.9991], ["Si", 0.6653, 0.3361, 1.0], ["Si", 0.8288, 0.6647, 0.9996], ["Si", 0.8357, 0.1713, 0.0015], ["C", 0.1662, 0.6678, 0.0131], ["C", 0.33, 0.9997, 0.0106], ["C", 0.1655, 0.1681, 0.0145], ["C", 0.3331, 0.5013, 0.0127], ["C", 0.498, 0.8335, 0.0132], ["C", 0.4985, 0.3339, 0.0142], ["C", 0.6656, 0.6695, 0.0138], ["C", 0.8346, 0.0021, 0.0133], ["C", 0.6659, 0.1688, 0.0133], ["C", 0.8327, 0.5011, 0.0142], ["C", 0.9961, 0.8318, 0.0131], ["C", 0.9999, 0.3353, 0.016], ["Si", 0.1668, 0.6672, 0.0544], ["Si", 0.3324, 0.9995, 0.0536], ["Si", 0.1664, 0.1668, 0.055], ["Si", 0.3336, 0.5004, 0.0544], ["Si", 0.4993, 0.8329, 0.0544], ["Si", 0.4995, 0.3331, 0.0548], ["Si", 0.6666, 0.6674, 0.0547], ["Si", 0.8339, 0.0002, 0.0546], ["Si", 0.6664, 0.1673, 0.0546], ["Si", 0.8332, 0.5001, 0.0549], ["Si", 0.9989, 0.8325, 0.0544], ["Si", 0.9999, 0.3335, 0.0558], ["C", 0.1667, 0.5, 0.0685], ["C", 0.3333, 0.8333, 0.0685], ["C", 0.1667, 1.0, 0.0685], ["C", 0.3333, 0.3333, 0.0685], ["C", 0.5, 0.6667, 0.0685], ["C", 0.5, 0.1667, 0.0685], ["C", 0.6667, 0.5, 0.0685], ["C", 0.8333, 0.8333, 0.0685], ["C", 0.6667, 1.0, 0.0685], ["C", 0.8333, 0.3333, 0.0685], ["C", 0.0, 0.6667, 0.0685], ["C", 0.0, 0.1667, 0.0685], ["Si", 0.1667, 0.5, 0.1098], ["Si", 0.3333, 0.8333, 0.1098], ["Si", 0.1667, 1.0, 0.1098], ["Si", 0.3333, 0.3333, 0.1098], ["Si", 0.5, 0.6667, 0.1098], ["Si", 0.5, 0.1667, 0.1098], ["Si", 0.6667, 0.5, 0.1098], ["Si", 0.8333, 0.8333, 0.1098], ["Si", 0.6667, 1.0, 0.1098], ["Si", 0.8333, 0.3333, 0.1098], ["Si", 0.0, 0.6667, 0.1098], ["Si", 0.0, 0.1667, 0.1098], ["C", 0.1667, 0.6667, 0.1235], ["C", 0.3333, 0.0, 0.1235], ["C", 0.1667, 0.1667, 0.1235], ["C", 0.3333, 0.5, 0.1235], ["C", 0.5, 0.8333, 0.1235], ["C", 0.5, 0.3333, 0.1235], ["C", 0.6667, 0.6667, 0.1235], ["C", 0.8333, 0.0, 0.1235], ["C", 0.6667, 0.1667, 0.1235], ["C", 0.8333, 0.5, 0.1235], ["C", 0.0, 0.8333, 0.1235], ["C", 0.0, 0.3333, 0.1235], ["Si", 0.1667, 0.6667, 0.1647], ["Si", 0.3333, 0.0, 0.1647], ["Si", 0.1667, 0.1667, 0.1647], ["Si", 0.3333, 0.5, 0.1647], ["Si", 0.5, 0.8333, 0.1647], ["Si", 0.5, 0.3333, 0.1647], ["Si", 0.6667, 0.6667, 0.1647], ["Si", 0.8333, 0.0, 0.1647], ["Si", 0.6667, 0.1667, 0.1647], ["Si", 0.8333, 0.5, 0.1647], ["Si", 0.0, 0.8333, 0.1647], ["Si", 0.0, 0.3333, 0.1647], ["C", 1.0, 0.5, 0.1783], ["C", 0.1667, 0.8333, 0.1783], ["C", 0.0, 0.0, 0.1783], ["C", 0.1667, 0.3333, 0.1783], ["C", 0.3333, 0.6667, 0.1783], ["C", 0.3333, 0.1667, 0.1783], ["C", 0.5, 0.5, 0.1783], ["C", 0.6667, 0.8333, 0.1783], ["C", 0.5, 1.0, 0.1783], ["C", 0.6667, 0.3333, 0.1783], ["C", 0.8333, 0.6667, 0.1783], ["C", 0.8333, 0.1667, 0.1783], ["Si", 1.0, 0.5, 0.2196], ["Si", 0.1667, 0.8333, 0.2196], ["Si", 0.0, 0.0, 0.2196], ["Si", 0.1667, 0.3333, 0.2196], ["Si", 0.3333, 0.6667, 0.2196], ["Si", 0.3333, 0.1667, 0.2196], ["Si", 0.5, 0.5, 0.2196], ["Si", 0.6667, 0.8333, 0.2196], ["Si", 0.5, 1.0, 0.2196], ["Si", 0.6667, 0.3333, 0.2196], ["Si", 0.8333, 0.6667, 0.2196], ["Si", 0.8333, 0.1667, 0.2196], ["C", 0.1667, 0.6667, 0.2333], ["C", 0.3333, 0.0, 0.2333], ["C", 0.1667, 0.1667, 0.2333], ["C", 0.3333, 0.5, 0.2333], ["C", 0.5, 0.8333, 0.2333], ["C", 0.5, 0.3333, 0.2333], ["C", 0.6667, 0.6667, 0.2333], ["C", 0.8333, 0.0, 0.2333], ["C", 0.6667, 0.1667, 0.2333], ["C", 0.8333, 0.5, 0.2333], ["C", 0.0, 0.8333, 0.2333], ["C", 0.0, 0.3333, 0.2333], ["H", 0.1667, 0.6667, 0.2567], ["H", 0.3333, 0.0, 0.2567], ["H", 0.1667, 0.1667, 0.2567], ["H", 0.3333, 0.5, 0.2567], ["H", 0.5, 0.8333, 0.2567], ["H", 0.5, 0.3333, 0.2567], ["H", 0.6667, 0.6667, 0.2567], ["H", 0.8333, 0.0, 0.2567], ["H", 0.6667, 0.1667, 0.2567], ["H", 0.8333, 0.5, 0.2567], ["H", 0.0, 0.8333, 0.2567], ["H", 0.0, 0.3333, 0.2567], ["O", 0.2031, 0.7194, 0.9174], ["O", 0.9973, 0.2592, 0.6579], ["O", 0.1091, 0.4274, 0.748], ["Si", 0.7061, 0.9842, 0.7492], ["Ge", 0.616, 0.4871, 0.8782], ["Si", 0.1325, 0.8156, 0.9272], ["O", 0.5965, 0.4314, 0.7684], ["O", 0.5329, 0.1467, 0.6824], ["Si", 0.6737, 0.4719, 0.737], ["O", 0.9797, 0.4642, 0.6366], ["O", 0.4178, 0.332, 0.8144], ["O", 0.541, 0.6113, 0.7924], ["Si", 0.688, 0.8516, 0.6916], ["Si", 0.5862, 0.2508, 0.8598], ["O", 0.9372, 0.937, 0.8646], ["O", 0.328, 0.6656, 0.963], ["O", 0.4883, 0.9943, 0.6348], ["Si", 0.3116, 0.6921, 0.8253], ["O", 0.2506, 0.587, 0.7963], ["O", 0.323, 0.1954, 0.9642], ["O", 0.4757, 0.2861, 0.8773], ["O", 0.7423, 0.0565, 0.9179], ["O", 0.5353, 0.5269, 0.6324], ["O", 0.6713, 0.8486, 0.9643], ["Si", 0.5112, 0.162, 0.6487], ["O", 0.3185, 0.4031, 0.7704], ["O", 0.9037, 0.1872, 0.8734], ["Ge", 0.1737, 0.0966, 0.9412], ["Si", 0.145, 0.8656, 0.8241], ["Si", 0.1786, 0.3293, 0.6692], ["O", 0.6506, 0.2951, 0.633], ["O", 0.9861, 0.0277, 0.6323], ["O", 0.1197, 0.4461, 0.6875], ["O", 0.8577, 0.1055, 0.7629], ["O", 0.1397, 0.3309, 0.9659], ["O", 0.8557, 0.1946, 0.966], ["Si", 0.6592, 0.4975, 0.9502], ["Si", 0.4231, 0.8362, 0.6571], ["Si", 0.4036, 0.4456, 0.7118], ["O", 0.5188, 0.1645, 0.8284], ["O", 0.6622, 0.3567, 0.9647], ["O", 0.0214, 0.0056, 0.9645], ["Si", 0.189, 0.4364, 0.7794], ["O", 0.2942, 0.8275, 0.6761], ["Ge", 0.6107, 0.94, 0.9418], ["O", 0.486, 0.5413, 0.8681], ["O", 0.3363, 0.1105, 0.7805], ["O", 0.7132, 0.4188, 0.8555], ["O", 0.9948, 0.7745, 0.9058], ["O", 0.2787, 0.6068, 0.8555], ["O", 0.8827, 0.0795, 0.8215], ["O", 0.8265, 0.9914, 0.6784], ["O", 0.3504, 0.4238, 0.6781], ["Si", 0.1721, 0.8752, 0.6711], ["O", 0.243, 0.038, 0.6832], ["O", 0.8451, 0.6007, 0.7324], ["O", 0.6101, 0.8777, 0.7746], ["Si", 0.817, 0.9431, 0.8441], ["O", 0.2535, 0.8031, 0.8233], ["O", 0.8059, 0.2481, 0.6858], ["O", 0.2009, 0.3479, 0.8703], ["O", 0.8175, 0.6704, 0.6326], ["O", 0.1479, 0.0118, 0.7362], ["Si", 0.7364, 0.0842, 0.8835], ["O", 0.6824, 0.7069, 0.6786], ["Si", 0.4706, 0.4422, 0.7872], ["Si", 0.5979, 0.7745, 0.8024], ["Si", 0.3278, 0.6846, 0.9277], ["Si", 0.8948, 0.0871, 0.6506], ["O", 0.2153, 0.3439, 0.6335], ["O", 0.1206, 0.7985, 0.9631], ["O", 0.3731, 0.1628, 0.6338], ["O", 0.0225, 0.7691, 0.8472], ["O", 0.6901, 0.9417, 0.8636], ["Si", 0.2118, 0.1249, 0.7093], ["Si", 0.9992, 0.3382, 0.953], ["O", 0.9138, 0.5075, 0.6856], ["O", 0.673, 0.813, 0.6297], ["O", 0.7444, 0.8154, 0.8196], ["O", 0.1004, 0.1459, 0.9133], ["O", 0.1207, 0.1839, 0.6903], ["Si", 0.9474, 0.3894, 0.6703], ["O", 0.6688, 0.3274, 0.7247], ["O", 0.6506, 0.4906, 0.9162], ["O", 0.4819, 0.8192, 0.9178], ["O", 0.4838, 0.7871, 0.8225], ["O", 0.5206, 0.0061, 0.9636], ["O", 0.3437, 0.2761, 0.7218], ["O", 0.7101, 0.8685, 0.7258], ["O", 0.0275, 0.7807, 0.6899], ["Si", 0.1815, 0.5307, 0.7207], ["O", 0.5205, 0.5031, 0.9648], ["O", 0.3621, 0.704, 0.6341], ["O", 0.1517, 0.8563, 0.6354], ["O", 0.3481, 0.5629, 0.7208], ["O", 0.8037, 0.6395, 0.9643], ["Si", 0.3287, 0.5135, 0.8759], ["O", 0.9984, 0.4796, 0.9661], ["Si", 0.9633, 0.1433, 0.7918], ["Si", 0.6669, 0.1988, 0.7069], ["Si", 0.6754, 0.6733, 0.6447], ["O", 0.7842, 0.1087, 0.6295], ["O", 0.1253, 0.6465, 0.7219], ["Si", 0.1643, 0.0166, 0.7722], ["O", 0.7602, 0.6703, 0.8726], ["O", 0.6346, 0.1508, 0.8773], ["O", 0.574, 0.5185, 0.7178], ["O", 0.0947, 0.8625, 0.7893], ["O", 0.5443, 0.8521, 0.6792], ["O", 0.2338, 0.0395, 0.8321], ["O", 0.3122, 0.5469, 0.9101], ["Ge", 0.059, 0.2593, 0.8942], ["Si", 0.9742, 0.6343, 0.7093], ["O", 0.6436, 0.0696, 0.7287], ["Si", 0.3784, 0.1621, 0.8151], ["Si", 0.9276, 0.782, 0.8741], ["O", 0.0572, 0.3146, 0.7976], ["O", 0.0775, 0.0944, 0.7827], ["O", 0.232, 0.9896, 0.9234], ["O", 0.0135, 0.3568, 0.9186]]}, "definitions": "The barrier for holes is the channel's valence edge less the insulator's, and that for electrons is the insulator's conduction edge less the channel's. By our own rule, the glass's valence edge passes over one filled level for every 20 anions, which in oxides usually puts it 0.2 to 0.7 eV under the highest, and with nitrogen can put it further. Its conduction edge passes over up to as many empty levels that are spread over fewer than ten atoms.", "run_times": ["r²SCAN and HSE06 on the channel's crystal (8 atoms): 8 s on 16 vCPUs (Intel Xeon).", "melt, quench and vibrations of the glass with PET-MAD, 6 runs (117 atoms): 914 to 1,904 s each on 4 vCPUs (AMD EPYC, Intel Xeon).", "r²SCAN relaxation of the glass in the DFT code, 6 runs (117 atoms): 102 to 720 s each on 16 vCPUs (AMD EPYC, Intel Xeon).", "levels of the glass in the DFT code, once with HSE06 and twice with dielectric-dependent PBE0, 6 runs (117 atoms): 226 to 558 s each on 16 vCPUs (AMD EPYC, Intel Xeon).", "melt and quench of the insulator on the channel with PET-MAD, 10 runs (288 atoms): 1,011 to 1,777 s each on 16 vCPUs (AMD EPYC).", "r²SCAN relaxation of the stack in the DFT code, 10 runs (384 atoms): 192 to 573 s each on 16 vCPUs (Intel Xeon)."]}